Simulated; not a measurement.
{"formula": "NaAg3Cl4", "space_group": "I-42m", "property": "refractive index and optical absorption", "method": {"name": "r²SCAN+rVV10 by independent particles, moved to HSE06's gap, without excitons, local fields, phonons or spin–orbit coupling", "program": "dft", "known_error": "In our tests on 54 crystals with direct gaps over 1.2 eV, it missed the refractive index measured below the gap by 3% on average, while Abbe numbers were about a quarter too high, and absorption near the edge was often only half the measured."}, "notes": ["The onsets share the error of HSE06's gap. In our tests on 80 compounds of Cu or Ag, HSE06 missed the measured gap by 0.35 eV on average, and was usually too narrow.", "The remaining notes are on the crystal's structure and ground state.", "r²SCAN+rVV10 puts Cu's and Ag's filled d levels too high, so such a compound's gap is typically 1 to 2 eV too narrow, and can close."], "caution": "The crystal's structure or ground state is in some doubt; see the notes after the results.", "values": {"refractive_index_at_long_wavelengths": 1.91, "electronic_permittivity": 3.65, "refractive_index_at_589_nm": 1.96, "refractive_index_at_589_nm_by_polarisation": {"across c": 2.01, "along c": 1.87}, "birefringence_at_long_wavelengths": 0.124, "birefringence_at_589_nm": 0.137, "abbe_number": 24, "onset_of_direct_absorption_at_1_per_μm_eV": 3.3, "onset_above_band_gap_eV": 0.51, "onset_of_direct_absorption_at_10_per_μm_eV": 4.73, "direct_absorption_at_589_nm_per_μm": 0, "efficiency_of_an_ideal_solar_cell_0.5_μm_thick_by_direct_absorption_percent": 1.8}, "structure": {"cell": {"a": 6.923, "c": 7.495}, "sites": [["Na", "2a", 0, 0, 0], ["Ag", "2b", 0, 0, 0.5], ["Ag", "4d", 0, 0.5, 0.25], ["Cl", "8i", 0.2449, 0.2449, 0.3676]], "relaxed_in": "r²SCAN+rVV10", "starting_structure": "a calculated one from the Alexandria database"}, "ground_state": {"method": "r²SCAN+rVV10", "program": "dft", "energy_above_hull_meV_per_atom": 72, "magnetic_order": "none"}, "notes_on_the_results": {"notes": ["Every transition is moved up by 0.99 eV, which makes the least direct gap 3.17 eV, as in HSE06. The band gap in HSE06 is 2.79 eV, and without phonons nothing is absorbed between the two.", "The transition across r²SCAN+rVV10's least direct gap, at Γ, is weak: its Kane energy 2|p|²/m is 0.70 eV, as a mean over polarisations (0.00 across c and 2.1 along c). The first transition at that point whose mean Kane energy is 1 eV or more lies 0.73 eV higher.", "Some polarisation reaches 1 per μm at 3.19 eV, and at 3.59 eV all of them do, a spread of 0.41 eV. By axis, it is first reached at 3.59 eV across c and 3.19 eV along c.", "Up to 10 eV, the mean ε₂, smoothed by 0.1 eV, has peaks of 3.1 at 7.2 eV and 5.3 at 9.5 eV.", "Sunlight (AM1.5G) offers 3.2 mA/cm² above the band gap of 2.79 eV, of which a film 500 nm thick on a mirror, with no reflection at its front, absorbs 0.8 by direct transitions. With only the radiative loss of a perfect absorber with that gap, a film's efficiency would be 1.8%. With so indirect a gap a real film also absorbs with a phonon's help, as silicon does, and could be far more efficient.", "The remaining notes are on the crystal's structure and ground state.", "The crystal's relaxation moved far from the starting structure."]}, "run_times": {"this_property": ["HSE06 single point with band energies (8 atoms, 75 k-points, bands at 2 k-points): 40 s on 16 vCPUs (Intel Xeon).", "r²SCAN+rVV10 single point with independent-particle optics (8 atoms, 5×5×5 k-mesh, 82 bands, k·p interpolation between the k-points): 20 s on 4 vCPUs (AMD EPYC).", "r²SCAN+rVV10 single point with independent-particle optics (8 atoms, 5×5×5 k-mesh, 1 k-point for the optics, 14 empty bands): 12 s on 4 vCPUs (AMD EPYC).", "Together these used 13 vCPU-minutes."]}}